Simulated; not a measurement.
{"title": "the dangling bond of (*Si)₃Si• taking Br from Br₂, on Si(111), with one H on each top Si atom", "sort": "a dangling bond's halogenation", "process": "chemical etching, by neutral molecules or atoms in a vacuum, with no ions, light or solvent", "equation": "(*Si)₃Si• + Br₂(g) → (*Si)₃SiBr + Br(g)", "notation": "A star marks an atom that is bound to the rest of the solid, a dot a dangling bond, and (g) one molecule or atom in the gas.", "surface": "Si(111), with one H on each top Si atom. On the reacting Si atom, H was taken off, which leaves a dangling bond.", "molecules": ["Br₂, bromine"], "series": [{"series": "A dangling bond takes a halogen from a molecule (the surface: Si(111), with one H on each top Si atom; the site: 1; the atom's end groups: none; the atom's bonds to the solid: 3)", "what_changes": "the etchant", "here": "Br₂"}, {"series": "A dangling bond takes a halogen from a molecule (the etchant: Br₂; the atom's end groups: none; the atom's bonds to the solid: 3)", "what_changes": "the surface and its site", "here": "Si(111), with one H on each top Si atom; site 1; (*Si)₃Si"}], "method": {"slab": "The slab was cut from the bulk crystal, with 3 bilayers and an H-capped back. The lowest bilayer and its H are held. For this record DFT relaxed all but the 27 held atoms of the slab's 71 (Si₅₄H₁₇), in a periodic cell of 11.53 by 11.53 Å at 120° (1.15 nm²) that is 27.5 Å high. The cell's sides and the held atoms' places were set beforehand, with our DFT code, another plane-wave PAW code.", "dft": "Plane-wave PAW DFT in VASP 6.6.1, with a cutoff of 500 eV, a 2×2 mesh of k-points shifted from Γ by 0.5 and 0.5 of a step, Gaussian smearing of 0.01 eV and a dipole correction. Each gas is one molecule in a box, at the same cutoff. The PAW datasets are VASP's Br_GW, H_GW and Si, whose projectors are applied in real space on slabs. Structures were converged on r²SCAN+rVV10's own forces, to 0.03 eV/Å unless a doubt says otherwise, by our optimiser, in which a learned potential only chooses the next point. Each energy is then a single point from a fresh start, with its total moment held at a whole number. Where a closed shell on a slab had orbitals that polarise easily, or a narrow gap, a start with opposed moments was tried too, and a triplet if that won, if the gap was narrow or, in r²SCAN+rVV10, if one atom had filled and empty levels close together. A molecule with a small gap was tried at other total moments. Other methods began from r²SCAN+rVV10's moments, and on a slab kept an open shell's total. The lowest state is given, and that search can miss a lower one. The values in HSE06-D3(BJ), rev-vdW-DF2 and RPBE are such single points on r²SCAN+rVV10's structures, and not those methods' own minima or saddles. RPBE has no dispersion term, so can put a state that dispersion binds, as it does a large adsorbed molecule, far too high. Short launches in RPBE start each run, seed its spins, and print the charges of r²SCAN+rVV10's orbitals, which they then hold still. Their energies and forces, of which VASP can warn, aren't used. HSE06's exact exchange is on VASP's coarser grid (PRECFOCK = Fast), which by an estimate puts about 1% of such cases off by 0.02 to 0.05 eV, or over 10% of a small value.", "search": "Paths were searched with the potential PET-MAD (PET-MAD-S 1.6, learned from r²SCAN without spin), with D3(BJ) added. From 1 choice of reacting atoms it relaxed 80 poses with the bonds half made, tried to climb from 16 of them to saddles, and drove the bonds from 10 other starts, and found 10 paths, repeats included. One of the lowest paths was then tried in DFT. A lower path, or another reaction altogether, may exist. Any barrier between the gas and the path's start wasn't searched for in DFT. Beside those counts, a second search from 40 new starts, with another learned potential, offered DFT no further path. The lowest product was also sought by a second search, from new starts.", "clusters": "A value “on a cluster” is the slab's in HSE06-D3(BJ), plus the named method's less HSE06-D3(BJ)'s on H9Br2Si4, which is cut from each structure around the reacting atoms, with H on its 9 cut bonds. A gas is its own cluster. Those runs are PySCF's, all-electron and scalar-relativistic (X2C), with density fitting and no counterpoise correction. The functionals are in x2c-TZVPPall with added diffuse functions, and the VV10 and rVV10 terms are evaluated on densities that were converged without them. CCSD(T) is on restricted Hartree–Fock orbitals in x2c-TZVPPall, with a frozen core, and without the empty natural orbitals that MP2 and HSE06 hardly fill. MP2 adds those orbitals and the step to x2c-QZVPPall with diffuse functions, without extrapolating. Whatever the cluster leaves out, such as most of a molecule's binding by dispersion, stays the hybrid's. As a test of the cut, the change from r²SCAN+rVV10 to HSE06-D3(BJ) in the reaction energy differs by 0.02 eV between cluster and slab, or 2% of that value. In six steps of deposition, ωB97M-V's values on a cluster lay a mean 0.07 eV (6%) from its values on the whole slab in our DFT code, mostly binding more, and 0.19 eV (25%) for one adsorption.", "zero_point_terms": "They are harmonic, from the vibrations of 6 atoms at and around the reacting bonds, with all the others held. DFT's are from central differences of 0.03 Å, which soften the turning of an X–H, so that a free H₂'s or HF's reads up to about 200i cm⁻¹. "}, "known_errors": ["For five abstractions of H from silanes and germane by H or Br atoms in the gas, whose measured activation energies are 0.03 to 0.22 eV, r²SCAN+rVV10 and HSE06-D3(BJ) gave no barrier, and CCSD(T) on r²SCAN+rVV10's paths was 67% too low, so all missed our mark. These checks, and any counts of repeated searches, are from calculations in our DFT code, another code. The quickest 26 of 28 steps that were searched afresh in both codes had the same sort of outcome, though in one a search found only a part of the path. Their r²SCAN+rVV10 barriers and other energies differed by a mean 0.018 eV (under 2%), and by at most 0.05 eV but for two reaction energies (0.13 and 0.28 eV), whose searches probably found different products. The other 2 weren't compared.", "In a random 44 steps with a whole barrier, a harder search from another seed moved that by a mean 0.04 eV (3%), and lowered no highest saddle by over 0.05 eV, but in two it found only a barrier 0.3 or 0.5 eV (5 or 48%) higher. Of eight with a partial or stray path, it lowered one by 1.05 eV (75% of those barriers' mean). Of 11 with no barrier, it gave a saddle in one. ", "Energies are electronic ones, extrapolated to no smearing, with no zero-point, thermal or entropy terms and no spin–orbit coupling. They hold for this slab and coverage, and the slab's size wasn't varied for this case."], "doubts": ["Semilocal DFT spreads an unpaired electron too widely, which usually lowers a radical's barriers, and can remove them.", "Spin–orbit coupling is left out. It would lower the freed halogen atom, so the reaction energy is too high, and more so for Br than for Cl.", "Some of these results are doubtful; see the notes after them."], "reacting_bonds": {"mechanism_searched": "The reacting Si atom takes Br from the molecule, whose rest leaves as a radical.", "site_and_mechanism": "directly", "bonds_to_form": ["Si46–Br72"], "bonds_to_break": ["Br72–Br73"]}, "outcome": "No barrier was found along this path. DFT followed it downhill to the reacted state. It starts 0.26 eV below the reactants apart, with the gas's nearest atom 3.8 Å from one of the surface's. The step's largest rise is from the path's end to the products apart.", "values": [{"quantity": "barrier from the path's start to its end", "definition": "No saddle was found, in r²SCAN+rVV10. The other methods didn't test that.", "eV": {"r²SCAN+rVV10": 0.0}}, {"quantity": "largest rise", "definition": "Each method's own largest rise from one state to a later one, between the reactants and the products, among the states that it calculated. In r²SCAN+rVV10 it's from the path's end to the products apart.", "eV": {"r²SCAN+rVV10": 0.46, "CCSD(T) on a cluster": 0.25, "HSE06-D3(BJ)": 0.44, "rev-vdW-DF2": 0.59, "RPBE": 0.23, "ωB97M-V on a cluster": 0.29}, "agreement": "The slab's 3 methods with dispersion span 0.15 eV, or 33% of r²SCAN+rVV10's value.", "zero_point_term_to_add_eV": {"r²SCAN+rVV10": -0.01}}, {"quantity": "reaction energy", "definition": "The energy of the products apart less that of the reactants apart. It's negative where the step releases energy. The surface after was relaxed from this path's end, and may not be in its lowest form.", "eV": {"r²SCAN+rVV10": -1.51, "CCSD(T) on a cluster": -1.69, "HSE06-D3(BJ)": -1.54, "rev-vdW-DF2": -1.35, "RPBE": -1.12, "ωB97M-V on a cluster": -1.75}, "agreement": "The slab's 3 methods with dispersion agree on the sign, and span 0.19 eV, or 13% of r²SCAN+rVV10's value. RPBE, without dispersion, has the same sign as r²SCAN+rVV10.", "zero_point_term_to_add_eV": {"r²SCAN+rVV10": 0.01}}, {"quantity": "reaction energy before anything leaves", "definition": "The energy of the path's end less that of the reactants apart.", "eV": {"r²SCAN+rVV10": -1.97, "CCSD(T) on a cluster": -1.94, "HSE06-D3(BJ)": -1.99, "rev-vdW-DF2": -1.94, "RPBE": -1.35, "ωB97M-V on a cluster": -2.03}, "agreement": "The slab's 3 methods with dispersion agree on the sign, and span 0.05 eV, or 3% of r²SCAN+rVV10's value. RPBE, without dispersion, has the same sign as r²SCAN+rVV10.", "zero_point_term_to_add_eV": {"r²SCAN+rVV10": 0.02}}, {"quantity": "desorption energy of what leaves", "definition": "The energy of the products apart less that of the path's end. It includes the surface's relaxation afterwards, and no barrier to it was searched for.", "eV": {"r²SCAN+rVV10": 0.46, "CCSD(T) on a cluster": 0.25, "HSE06-D3(BJ)": 0.44, "rev-vdW-DF2": 0.59, "RPBE": 0.23, "ωB97M-V on a cluster": 0.29}, "agreement": "The slab's 3 methods with dispersion agree on the sign, and span 0.15 eV, or 33% of r²SCAN+rVV10's value. RPBE, without dispersion, has the same sign as r²SCAN+rVV10.", "zero_point_term_to_add_eV": {"r²SCAN+rVV10": -0.01}}], "notes": ["A separate search over sites and conformers found no product of this equation alone that lies more than 0.05 eV below this path's.", "HSE06-D3(BJ)'s values, and any that build on them, are less sure for the path's end, where r²SCAN+rVV10's gap is under 0.3 eV, since exact exchange on so few k-points can open a false gap."], "states": {"about": "All of these are r²SCAN+rVV10's, unless a key names another method. An atom's number is its place in the cell, and a bonded neighbour is any atom within about 1.3 times the sum of the covalent radii, which at a saddle can be a mere contact. Energies count from the surface before the step, with any arriving gas far away. An atom's moment is that within its Voronoi cell. A slab's gap and edges are those of the whole thin slab at its k-points, surface states and underside included, so they aren't the material's own. Those points omit Γ, so they can overstate even the slab's gap, and serve only to compare states. Where a molecule has no bound empty level, its LUMO is a state of its box. The dipole is the whole cell's, and is positive where its positive end is on top. Bader's charges are left out where their basins were doubtful, and on a slab with covalent bonds between like atoms, where their signs can mislead. Hirshfeld's are on another scale, and are usually several times smaller. ", "in_order": [{"state": "the surface before the step", "is": "a minimum", "bonded_neighbours_Å": {"Si46": "Si45 2.33, Si37 2.33, Si43 2.33"}, "hirshfeld_charges_e": {"Si46": 0.02}, "moments_muB": {"cell": 1.0, "Si46": 0.67}, "gap_eV": {"r²SCAN+rVV10": 1.1, "HSE06-D3(BJ)": 1.49}, "band_edges_from_the_vacuum_eV": {"r²SCAN+rVV10": {"highest_filled": -5.06, "lowest_empty": -3.96}, "HSE06-D3(BJ)": {"highest_filled": -5.3, "lowest_empty": -3.8}}, "dipole_e_Å": -0.01}, {"state": "the arriving gas", "is": "a molecule of Br₂", "lengths_Å": {"Br72–Br73": 2.29}, "bonded_neighbours_Å": {"Br72": "Br73 2.29", "Br73": "Br72 2.29"}, "hirshfeld_charges_e": {"Br72": 0.0, "Br73": 0.0}, "homo_lumo_gap_eV": {"r²SCAN+rVV10": 2.64, "HSE06-D3(BJ)": 3.7}}, {"state": "the path's start", "is": "no minimum, but the point from which DFT's free relaxation began, as the potential's search placed it", "energy_eV": -0.26, "lengths_Å": {"Si46–Br72": 3.83, "Br72–Br73": 2.32}}, {"state": "the path's end", "is": "a minimum", "energy_eV": -1.97, "lengths_Å": {"Si46–Br72": 2.28, "Br72–Br73": 2.92}, "bonded_neighbours_Å": {"Si46": "Br72 2.28, Si37 2.34, Si45 2.35, Si43 2.35", "Br72": "Si46 2.28", "Br73": "none"}, "hirshfeld_charges_e": {"Si46": 0.08, "Br72": 0.03, "Br73": -0.15}, "moments_muB": {"cell": 1.0, "Br73": 0.7, "Br72": 0.21}, "gap_eV": {"r²SCAN+rVV10": 0.12, "HSE06-D3(BJ)": 0.6}, "dipole_e_Å": -0.48}, {"state": "the surface after the step", "is": "a minimum", "lengths_Å": {"Si46–Br72": 2.26}, "bonded_neighbours_Å": {"Si46": "Br72 2.26, Si37 2.34, Si45 2.34, Si43 2.34", "Br72": "Si46 2.26"}, "hirshfeld_charges_e": {"Si46": 0.07, "Br72": -0.08}, "gap_eV": {"r²SCAN+rVV10": 1.43, "HSE06-D3(BJ)": 1.85}, "band_edges_from_the_vacuum_eV": {"r²SCAN+rVV10": {"highest_filled": -5.25, "lowest_empty": -3.82}, "HSE06-D3(BJ)": {"highest_filled": -5.5, "lowest_empty": -3.65}}, "dipole_e_Å": -0.12}, {"state": "the leaving gas", "is": "an atom of Br", "bonded_neighbours_Å": {"Br73": "none"}, "hirshfeld_charges_e": {"Br73": 0.0}, "moments_muB": {"molecule": 1.0, "Br73": 1.0}}]}, "structures": {"about": "Positions in Å of the reacting groups and the atoms that hold them, with the vacuum along +z. The minima and saddles are r²SCAN+rVV10's. The slab is periodic in its plane, so two bonded atoms may be printed a cell apart.", "the path's start": "Si37 5.77 5.56 13.79; Si43 1.91 5.56 13.78; Si45 3.84 2.21 13.79; Si46 3.84 4.44 14.47; Br72 4.19 4.11 18.27; Br73 5.52 2.98 19.81", "the path's end": "Si37 5.79 5.56 13.77; Si43 1.90 5.56 13.74; Si45 3.85 2.19 13.77; Si46 3.84 4.44 14.44; Br72 3.66 4.56 16.71; Br73 5.84 3.22 18.11"}, "notes_on_the_results": {"doubts": ["Off the path, the search met a minimum at -1.97 eV in r²SCAN+rVV10, in which bonds have already changed (Br72–Br73 parted). So there may be an easier way, and no value counts from it."]}, "run_times": ["search for the step's paths with the learned potential PET-MAD and D3(BJ) (73 atoms): 566 s on 16 vCPUs (AMD EPYC).", "starts for a second search with the learned potential PET-MAD and D3(BJ) (73 atoms): 215 s on 8 vCPUs (AMD EPYC).", "searches for saddles and their ends with a learned potential, and not DFT (73 atoms): 73 s on one shared H100.", "search for the lowest product with the learned potential PET-MAD and D3(BJ) (73 atoms): 75 s on 16 vCPUs (AMD EPYC).", "first guesses at the step's saddles with the learned potential PET-MAD and D3(BJ) (73 atoms): 266 s on 16 vCPUs (AMD EPYC).", "relaxations with a learned potential, and not DFT (72 atoms): 8 s on one shared H100.", "checks of the proposed structures with the learned potential PET-MAD and D3(BJ) (73 atoms): 18 s on 8 vCPUs (AMD EPYC).", "single points of a molecule or a capped cluster in HSE06-D3(BJ), ωB97M-V, r²SCAN+rVV10, in a triple-zeta basis, in PySCF, 6 runs (1 to 15 atoms): 13 to 319 s each on 8 vCPUs (Intel Xeon).", "CCSD(T) of a molecule or a capped cluster in a triple-zeta basis, with MP2 in a quadruple-zeta one, in PySCF, 3 runs (13 to 15 atoms): 168 to 2,905 s each on 16 vCPUs (AMD EPYC, Intel Xeon).", "CCSD(T) of a molecule or a capped cluster in a triple-zeta basis, with MP2 in a quadruple-zeta one, in PySCF, 3 runs (1 to 14 atoms): 15 to 154 s each on 8 vCPUs (AMD EPYC, Intel Xeon)."]}